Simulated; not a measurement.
{"formula": "MnScInTe3", "space_group": "Pnma", "property": "magnetic ground state among collinear orders", "method": {"name": "r²SCAN+rVV10", "program": "dft", "known_error": "On insulators without a U in our tests, it told rightly whether a magnet has a net moment or is an antiferromagnet in 124 of 135, missed measured ordered moments by 0.4 μB on average, and gave an order to 9 of 22 that really have none. Its competing phases and elements may have used any of our builds. Put on one zero, their energies agreed within 0.13 meV per atom in nine of ten, but about one magnetic run in fifty ended in another state."}, "notes": ["The moments are spins alone, and a site's is that within a sphere whose radius is about 0.4 of its atom's shortest bond.", "The values with spin–orbit coupling rest on a further run, with no atom moved and the spins started along c. All the others leave it out.", "Without a U, the gap in r²SCAN+rVV10 of a compound with moments on an open d shell can be several times too narrow."], "caution": "Some of these results are doubtful; see the notes after them.", "values": {"magnetic_order": "antiferromagnetic", "kind_of_order_is_decided_in_this_method": true, "net_moment_μB_per_formula_unit": 0.0, "site_moments_μB": {"Mn": [4.21, -4.21]}, "with_spin_orbit": {"sizes_of_spin_moments_μB": {"Mn": 4.21}}, "without_it_on_the_same_k_points": {"sizes_of_spin_moments_μB": {"Mn": 4.21}}, "list_of_orders": [{"order": "the ground state's order (spins opposed in all of the Mn–Mn pairs at 3.24 Å and none at 8.08 Å)", "energy_meV_per_magnetic_atom": -137}, {"order": "spins opposed in all of the Mn–Mn pairs at 3.24 Å and all at 8.08 Å", "energy_meV_per_magnetic_atom": -136}, {"order": "spins opposed in all of the Mn–Mn pairs at 3.24 Å and half at 8.08 Å", "energy_meV_per_magnetic_atom": -134}, {"order": "spins opposed in half of the Mn–Mn pairs at 3.24 Å and half at 8.08 Å", "energy_meV_per_magnetic_atom": -112}, {"order": "parallel spins", "energy_meV_per_magnetic_atom": 0}]}, "structure": {"cell": {"a": 14.909, "b": 4.231, "c": 11.41}, "sites": [["Mn", "4c", 0.022, 0.25, 0.094], ["Sc", "4c", 0.4761, 0.25, 0.8461], ["In", "4c", 0.2613, 0.25, 0.5452], ["Te", "4c", 0.0915, 0.25, 0.8748], ["Te", "4c", 0.1469, 0.25, 0.2648], ["Te", "4c", 0.3997, 0.25, 0.0764]], "relaxed_in": "r²SCAN+rVV10", "starting_structure": "a calculated one from the Open Quantum Materials Database"}, "ground_state": {"method": "r²SCAN+rVV10", "program": "dft", "energy_above_hull_meV_per_atom": 39}, "notes_on_the_results": {"notes": ["By their coarse meshes of k-points, the list's energies can be several meV off.", "Spins are opposed in all of the Mn–Mn pairs at 3.08 Å and in none at 4.23 Å. The spins form alternating (010) layers, 2.1 Å apart.", "This is the lowest state found from ten collinear starts. The list's distances and energies, per Mn, are from rougher runs with fewer k-points, on the structure relaxed from parallel spins. With the two compared states relaxed and with the full k-points, this state lies 160 meV per Mn below parallel spins. The list leaves out further states, from −112 up."]}}